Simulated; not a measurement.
{"formula": "CoSi2", "space_group": "Fm-3m", "property": "dilute substitutional solute", "of": {"solute": "Ga"}, "method": {"name": "r²SCAN supercell, relaxed in a fixed cell and corrected for its strain", "program": "dft", "known_error": "In pure non-magnetic metals, plain r²SCAN missed 22 measured heats of solution by 0.13 eV on average and up to 0.5, 32 changes of volume by 0.6 Å³ and up to 3.8, with transition metals' the worst, and 18 bindings with a vacancy by 0.07 eV and up to 0.2, and all three heats at saturation were 0.3 to 0.7 eV too high; no compound was checked."}, "notes": ["One atom of Ga took the place of one of Si or Co in a supercell of 60 atoms that repeats every 9.9 Å, and the atoms were relaxed in the fixed cell. Each of two unlike sites was calculated.", "No site between the atoms was calculated. Each relaxation kept its starting symmetry, so a lower form with less would have been missed. Zero-point motion and the entropy of vibrations are left out."], "values": {"replaces": "Si", "heat_of_solution_from_its_element_eV": 0.51, "chemical_potential_of_the_replaced_atom_for_that_heat_from_its_element_eV": -0.25, "heat_of_solution_at_saturation_eV": 0.51, "change_of_volume_Å3_per_solute_atom": 3.3, "strongest_binding_with_a_neighbouring_vacancy_that_is_not_rare_at_that_chemical_potential_eV": 0.39, "that_vacancy_is_of": "Co"}, "structure": {"cell": {"a": 5.315}, "sites": [["Co", "4a", 0, 0, 0], ["Si", "8c", 0.25, 0.25, 0.25]], "relaxed_in": "r²SCAN", "starting_structure": "a measured one from the Crystallography Open Database"}, "ground_state": {"method": "r²SCAN", "program": "dft", "energy_above_hull_meV_per_atom": 0, "magnetic_order": "none"}, "notes_on_the_results": {"notes": ["Its heat of solution on Si is 0.51 eV, counted from α-Ga (space group Cmce). That is for the growth of the host that favours the solute most, with a chemical potential, counted from the element at 0 K, of −0.25 eV for Si, in equilibrium with solid CoSi from the Materials Project. It would be 0.89 eV on Co, in the growth that favours each. So those differences aren't site preferences. In a growth in which the host is poorest in Si, the Ga prefers the site of Si to that of Co by 0.87 eV. In a growth in which the host is poorest in Co, the Ga prefers the site of Si to that of Co by 0.13 eV. None of the compounds of Ga that were calculated would form first in that growth, so the heat at saturation is the same. The higher that is, the less dissolves.", "Relaxing moves the nearest atoms: 4 Co by 0.06 Å outwards on average; 6 Si by 0.01 Å outwards on average. By the cell's stress and the host's bulk modulus, each atom of Ga would swell the crystal by 3.3 Å³, or 27% of a mean atom's volume. No moment was put on the solute.", "Its binding energy with a vacancy of Co at 2.30 Å is 0.39 eV, so they attract. There the Ga, which is on Si, moves 0.20 Å towards the empty site. With other neighbours it is −0.02 eV for Si at 2.66 Å. Each is counted from the solute and the vacancy in cells of their own, with every cell corrected for its strain. A lone vacancy takes 1.30 eV on Co and 2.09 eV on Si, in the growth for which the heat of solution is given. A kind that takes over 0.3 eV more than the cheapest is rare, and its binding doesn't count."]}, "run_times": {"this_property": ["Choice of a supercell: 4 s on 16 vCPUs (Intel Xeon).", "r²SCAN single point, 7 runs: from 14 s (3 atoms, 3,840 k-points) to 9.5 min (59 atoms, 192 k-points) on 4 vCPUs, summing to 16 min.", "r²SCAN single point, 8 runs: from 24 s (60 atoms, 3×3×3 k-mesh, spin-polarised) to 4.1 min (59 atoms, 192 k-points) on 16 vCPUs (AMD EPYC), summing to 13 min.", "r²SCAN relaxation in a fixed cell, 9 runs (3×3×3 k-mesh): from 19 s (60 atoms, 4 steps) to 74 s (59 atoms, 5 steps) on 16 vCPUs, summing to 6.3 min.", "r²SCAN relaxation in a fixed cell (59 atoms, 3×3×3 k-mesh, 4 steps): 3 s on one H100 GPU.", "r²SCAN relaxation in a fixed cell, 2 runs (60 atoms, 3×3×3 k-mesh): 65 s (5 steps) and 79 s (4 steps) on 4 vCPUs.", "Together these used 6.4 vCPU-hours and 3 s of an H100.", "Its runs, timed or not, include those on the perfect crystal, but not any shared ones behind its elements' energies and its competing phases."]}}